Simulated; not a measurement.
{"formula": "MgMn2(PO4)2F2", "space_group": "P-1", "property": "orbital make-up of the electronic states", "method": {"name": "r²SCAN+U (U = 1.7 eV on Mn), with Löwdin's projections of the states", "program": "our DFT code", "known_error": "In our tests on eleven compounds of Cr to Ni, VASP's U, which acts on other orbitals than our DFT code's, gave the d states 1 to 9 points more of the valence edge, in one made the lowest empty state another band's, and moved the d states' centre up by up to 0.4 eV and the anion's p down by up to 0.6 in the five where those were compared, while another choice of orbitals often changes a share by 10 to 60% of itself."}, "notes": ["Our DFT code projects the states on free atoms' orbitals, made orthogonal by Löwdin's method, and our own script averages over energy, so counts and shares are approximate.", "A shell's centre is the mean energy of the middle 80% of its filled states, over all its element's atoms, and its marks are the means around their 10% and 90% points. Its count includes its share of the bonds, so a formally empty shell has one too.", "What a shell has below the lowest energy that is counted, as in the 2s bands of N, O and F, is left out, so its count can be short.", "Energies are from the valence-band top, and states are counted down to −12 eV. A shell may have gaps between its marks, so its centre is a mean and needn't be a level. Weight in a distant band can pull a mark far out, and the centre too.", "The U lowers the filled states of the shell that it acts on and raises the empty ones, so these figures depend on its size.", "The shares of the highest filled and the lowest empty state are means over any states that are degenerate with them. Those within 0.3 eV can differ, since a flatter band nearby can outweigh that state.", "The rest of the states lies in shells that aren't named, such as most elements' outer s, or in no orbital, as between the atoms. Most metals' empty p shells aren't projected on, so their neighbours' counts and shares take in part of that weight.", "The remaining notes are on the crystal's structure and ground state.", "In our tests on oxides, the gap in r²SCAN with a U missed measured ones by 0.5 eV on average, and was about as often too wide as too narrow.", "r²SCAN+U can choose the wrong magnetic order, or give one to a crystal that really has none."], "caution": "The crystal's structure or ground state is in some doubt; see the notes after the results.", "values": {"filled_shells": {"Mn 3d": {"electrons_per_atom": 4.8, "centre_eV": -3.33, "lower_mark_eV": -5.9, "upper_mark_eV": -0.6}, "P 3p": {"electrons_per_atom": 1.0, "centre_eV": -5.46, "lower_mark_eV": -6.9, "upper_mark_eV": -2.4}, "O 2p": {"electrons_per_atom": 5.1, "centre_eV": -3.28, "lower_mark_eV": -7.0, "upper_mark_eV": -0.8}, "F 2p": {"electrons_per_atom": 5.8, "centre_eV": -3.5, "lower_mark_eV": -5.0, "upper_mark_eV": -1.8}}, "shares_within_0.3_eV_of_the_valence_band_top_percent": {"Mn 3d": 42, "O 2p": 34, "F 2p": 21, "the rest": 4}, "shares_within_0.3_eV_of_the_conduction_band_bottom_percent": {"Mn 3d": 56, "O 2p": 34, "P 3p": 1, "the rest": 8}, "shares_of_the_highest_filled_state_percent": {"Mn 3d": 44, "O 2p": 30, "F 2p": 22, "the rest": 4}, "shares_of_the_lowest_empty_state_percent": {"Mn 3d": 57, "O 2p": 31, "P 3p": 2, "the rest": 9}}, "structure": {"cell": {"a": 5.084, "b": 5.345, "c": 7.204, "alpha": 109.44, "beta": 106.89, "gamma": 91.3}, "sites": [["Mg", "1a", 0, 0, 0], ["Mn", "1c", 0, 0.5, 0], ["Mn", "1f", 0.5, 0, 0.5], ["P", "2i", 0.3951, 0.5924, 0.745], ["O", "2i", 0.1919, 0.6776, 0.8738], ["O", "2i", 0.3037, 0.317, 0.0982], ["O", "2i", 0.341, 0.2888, 0.6483], ["O", "2i", 0.3483, 0.7459, 0.5985], ["F", "2i", 0.134, 0.8858, 0.2357]], "relaxed_in": "r²SCAN+U (U = 1.7 eV on Mn)", "starting_structure": "a calculated one from the Materials Project"}, "ground_state": {"method": "r²SCAN+U", "program": "our DFT code", "energy_above_hull_meV_per_atom": 55, "magnetic_order": "antiferromagnetic"}, "notes_on_the_results": {"notes": ["The remaining notes are on the crystal's structure and ground state.", "Learned potentials relaxed some other structures of this formula and put them higher, and DFT didn't calculate them, so one may still be lower.", "The electrons with a U may settle in several states, and this is the lowest that a search found in this cell."]}, "run_times": {"this_property": ["Our DFT code, r²SCAN+U single point with density of states (30 atoms, 60 k-points, 528-point k-mesh for the density of states, spin-polarised): 17 min on 16 vCPUs (AMD EPYC)."]}}